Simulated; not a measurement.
{"formula": "CaSF", "space_group": "Cmce", "property": "relaxed structure and formation energy", "method": {"name": "r²SCAN", "program": "dft", "known_error": "On oxides and halides in our tests, it missed measured formation enthalpies by 0.07 eV per atom and volumes by 1% on average. Its competing phases and elements may have used any of our builds. Put on one zero, their energies agreed within 0.13 meV per atom in nine of ten, but about one magnetic run in fifty ended in another state."}, "notes": ["A learned potential took the relaxation's first steps, and DFT finished it. No distortion of lower symmetry was looked for, except any that an order of spins or orbitals brings, so the crystal may be unstable against one.", "The hull is built from a list of measured and predicted phases of these elements, in the same method. Most of those were relaxed by a learned potential and then loosely by DFT, which in a few left the potential's cell as it was.", "The formation energy is relative to fcc Ca, orthorhombic S₈ and F₂ molecules.", "The gap in r²SCAN is typically 20 to 30% too narrow, by our tests."], "values": {"formation_energy_eV_per_atom": -2.891, "energy_above_hull_meV_per_atom": 52, "cohesive_energy_eV_per_atom": 4.86, "band_gap_eV": 1.73, "gap_is_direct": false, "least_direct_gap_eV": 2.56, "density_g_per_cm3": 2.93, "volume_Å3_per_atom": 17.2, "magnetic_order": "none", "dimensions_of_bonding": 3, "is_polar": false, "nearest_neighbours_Å": {"S–S": 2.1, "Ca–F": 2.34}, "neighbours": {"Ca": "4 F (2 at 2.34 and 2 at 2.43 Å) and 4 S (2 at 2.93 and 2 at 2.94 Å)", "S": "1 S at 2.10 Å and 4 Ca (2 at 2.93 and 2 at 2.94 Å)", "F": "4 Ca (2 at 2.34 and 2 at 2.43 Å)"}, "shortest_distances_of_other_pairs_Å": {"Ca–Ca": 3.73}, "lowest_mixture_of_other_formulas": [{"formula": "CaF2", "space_group": "Fm-3m", "share_of_atoms": 0.5, "formation_energy_eV_per_atom": -4.245, "structure_is_from": "the Materials Project"}, {"formula": "CaS", "space_group": "Fm-3m", "share_of_atoms": 0.333, "formation_energy_eV_per_atom": -2.461, "structure_is_from": "the Materials Project"}, {"formula": "S", "share_of_atoms": 0.167}], "energy_above_that_mixture_meV_per_atom": 52}, "structure": {"cell": {"a": 12.384, "b": 5.78, "c": 5.768}, "sites": [["Ca", "8d", 0.1505, 0, 0], ["S", "8f", 0, 0.1282, 0.3715], ["F", "8e", 0.25, 0.2635, 0.25]], "relaxed_in": "r²SCAN", "before_relaxation": {"source": "a calculated one from the Alexandria database", "space_group": "Cmce", "cell": {"a": 12.568, "b": 5.808, "c": 5.794}, "sites": [["Ca", "8d", 0.1493, 0, 0], ["S", "8f", 0, 0.1283, 0.3713], ["F", "8e", 0.25, 0.2634, 0.25]]}}, "notes_on_the_results": {"notes": ["Through its 4 S and 4 F, Ca shares a face with 1 Ca, edges with 8 Ca, and corners with 4 Ca.", "Another structure of this formula, one built by analogy with a form of BaSF, in space group C2/m, lies 4 meV per atom above the crystal, which counts as a tie, and its volume is about 3% larger.", "No moments survive from a start with parallel spins.", "The band gap is indirect, from the zone-boundary point k = (1, 0, 0) to a point near k = (1, 0.27, 0.26). The least direct gap lies at a point near k = (1, 0.19, 0.19). Here k is in the reciprocal axes of the conventional cell."]}, "run_times": {"relaxation_and_ground_state": ["The learned potential PET-MAD, first guess at the structure, which DFT may not use (12 atoms): 13 s on 4 vCPUs (AMD EPYC).", "r²SCAN single point, 2 runs (12 atoms): 11 s (48 k-points, spin-polarised) and 16 s (200 k-points) on 4 vCPUs (AMD EPYC).", "r²SCAN relaxation (12 atoms, 48 k-points, 6 steps): 15 s on 4 vCPUs (AMD EPYC).", "r²SCAN single point with band energies, 4 runs (12 atoms, 48 k-points): from 8 s (bands at 15 k-points) to 14 s (bands at 40 k-points) on 4 vCPUs (AMD EPYC), summing to 46 s.", "Together these used 6.7 vCPU-minutes."]}}